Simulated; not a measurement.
{"film": "amorphous In–Ga–Zn oxide (In:Ga:Zn = 3:1:1)", "defect": "an oxygen vacancy", "method": "Plane-wave PAW DFT in VASP 6.6.1, with the potentials In_d, Ga_d_GW, Zn, O and H, at 450 eV, in a periodic amorphous cell of about 72 metal atoms, made self-consistent at the one k-point (¼, ¼, ¼). Each run begins with a rough one in PBEsol, which in a charged cell gives a BRMIX warning, as it starts from neutral atoms. Every run is a single point at a structure that r²SCAN relaxed in our DFT code, in a cell that a learned potential had quenched. A defect's structure is a minimum from a search about one site. It needn't be the lowest there, nor its charge the stable one. The cell has one defect for about 100 O, and a uniform background cancels any charge. Its O are matched to the perfect film's by the least movement, which also names any vacant site, and a distance from the defect is from the nearest of that site and its H. The O K edge is the absorption of X-rays by one O's 1s electron, in the dipole approximation, as the mean of three polarisations. The cell is made self-consistent, without spin, with a whole 1s electron or half of one taken from that O and from the cell, in the meta-GGA r²SCAN or LAK. With that density held, the empty levels are found at four special k-points. A line's energy is its level, plus the cost in total energy of the whole hole in the same functional, plus one constant for each method, which puts crystalline ZnO's highest peak at 537.6 eV, the median of seven published spectra, which span 1.1 eV. Lines are Gaussians, 1 eV wide at half height, and there are no vibrations or excitations of a second electron. Everything is for 528 to 548 eV. The edge is where the cross-section first reaches 0.25 Mb, the mean energy is weighted by it, and a peak is a maximum that stands out by 3% of the highest. An initial-state shift is the depth of r²SCAN's 1s level with no hole, less the mean in the perfect cell. For that, the levels of the half of the atoms that lie furthest from the defect are aligned with the perfect cell's. The O is the hydroxyl's, or at a vacancy the one within 4 Å whose level the vacancy changes most, up or down. It's compared with the O at the same site of the perfect film. A film's spectrum would be the mean over all its O. The initial-state shifts aren't corrected for the charged defect's periodic images or background. In, Ga and Zn count as bonded to O within 2.65, 2.35 and 2.5 Å, and to H within 2.45, 2.2 and 2.25, and H to O within 1.3.", "film's_making": "The film is modelled by 8 cubic, periodic and stoichiometric cells of 168 atoms, with no surface and no hydrogen of their own. A learned potential cooled each from a melt, at 10 K/ps from 1,900 to 700 K, at no pressure. r²SCAN relaxed the cells to zero pressure, though a cube keeps a shear stress of about 1 GPa, and aged them: it put a vacancy (neutral, and +2) or a proton at each O, or a hydride beside each metal atom, relaxed, undid that and relaxed again, and kept any form that was over 0.04 eV lower with no O–O or metal–metal bond. A wider search can still find lower ones. A sputtered or ALD film isn't made so, and its structure may differ.", "known_errors": "At three sites in r²SCAN with a whole hole, a 3×3×3 mesh in place of the four k-points changed the cross-section by 1% on average, and moved the edge and peaks by at most 0.1 eV, though a faint peak can come or go. No larger cell was tried, and no second code has repeated a spectrum.", "lab_check": "Six measured peaks of crystalline β-Ga₂O₃, In₂O₃ and Mg(OH)₂ were compared with our nearest ones. On the scale that we had fixed beforehand, from the highest peaks of ZnO and MgO, r²SCAN's with a whole hole were 1.0 eV off on average, or 30% of the peaks' spacing, which misses our bar of 15%. That matched different peaks of MgO, so after seeing the spectra we set the scale here on ZnO alone. On it the miss is 0.5 eV (15%) with a whole hole in either functional, which is no fresh test. Half a hole does as well on the oxides, but gives no separate first peak in the hydroxide. The heights weren't checked, and we found no measured spectrum of a film like these or of a defect.", "series": "O K edges: oxygen vacancies in amorphous In–Ga–Zn oxide (In:Ga:Zn = 3:1:1)", "cell": {"name": "cell 3, site 154", "atoms_with_no_defect": "In42 Ga14 Zn14 O98", "side_Å": 13.0, "film's_density_g/cm³": 6.27}, "charge": "+2", "metals_about_the_vacant_site_in_the_perfect_film": "In4", "atoms_within_4_Å_of_the_defect_or_described_below,_by_their_numbers_in_this_cell,_xyz_in_Å": "the vacant site: 0.00 0.00 0.00; In 28: 0.67 0.06 2.19; In 31: 0.98 -2.08 -0.58; O 120: 1.81 1.38 0.89; In 24: 1.66 1.42 -1.19; O 160: -0.15 1.09 -2.23; In 34: -2.08 0.20 -1.48; O 163: -0.89 -1.52 -1.87; O 75: 1.82 -0.78 -1.97; O 119: 1.44 -1.84 1.55; O 95: -2.91 0.88 0.31; O 106: -1.19 -1.45 2.69; O 108: -0.52 1.67 2.82; O 93: -0.45 -3.39 0.03; O 147: -0.63 3.39 0.10; In 26: 0.27 -0.67 -3.51; O 126: -3.13 -2.17 -0.08", "O": "atom 120", "is": "the most changed O within 4 Å", "neighbours_(and_how_many_O_each_metal_has)": "In at 2.09 Å (5 O), In at 2.17 Å (5 O), In at 2.19 Å (5 O)", "from_the_defect_Å": 2.44, "in_the_perfect_film": "In at 2.08 Å (5 O), In at 2.11 Å (6 O), In at 2.16 Å (5 O)", "moved_from_there_Å": 0.31, "initial-state_shift_in_r²SCAN_eV": 0.41, "of_which_the_change_from_the_perfect_film_eV": 0.8, "absorption_in_the_perfect_film": {"cross-section_in_Mb_at_every_0.5_eV_from_528_eV": {"r²SCAN, whole hole": "0.00 0.00 0.00 0.00 0.01 0.04 0.15 0.33 0.59 0.88 0.94 0.79 0.61 0.61 0.69 0.71 0.83 0.99 1.00 0.81 0.59 0.50 0.49 0.45 0.37 0.30 0.27 0.28 0.31 0.34 0.35 0.36 0.37 0.35 0.34 0.35 0.34 0.32 0.33 0.34 0.35", "r²SCAN, half a hole": "0.00 0.00 0.00 0.01 0.04 0.10 0.19 0.32 0.55 0.80 0.95 0.88 0.69 0.67 0.72 0.80 0.90 1.17 1.32 1.05 0.81 0.76 0.71 0.59 0.46 0.37 0.36 0.38 0.40 0.41 0.40 0.42 0.42 0.39 0.38 0.38 0.37 0.36 0.36 0.37 0.36", "LAK, whole hole": "0.00 0.00 0.00 0.00 0.01 0.05 0.15 0.34 0.59 0.87 0.93 0.82 0.69 0.66 0.67 0.70 0.86 0.95 0.89 0.72 0.55 0.47 0.46 0.43 0.36 0.31 0.28 0.28 0.31 0.33 0.35 0.36 0.36 0.34 0.34 0.35 0.33 0.31 0.32 0.33 0.35"}, "peaks_in_eV_(and_Mb)": {"r²SCAN, whole hole": "532.8 (0.96), 536.8 (1.02), 543.8 (0.37)", "r²SCAN, half a hole": "533.1 (0.96), 536.9 (1.32), 543.7 (0.43)", "LAK, whole hole": "532.8 (0.95), 536.5 (0.95), 543.8 (0.36)"}, "edge_eV": {"r²SCAN, whole hole": 531.3, "r²SCAN, half a hole": 531.25, "LAK, whole hole": 531.28}, "mean_energy_eV": {"r²SCAN, whole hole": 538.06, "r²SCAN, half a hole": 538.17, "LAK, whole hole": 538.0}}, "absorption_with_the_defect": {"cross-section_in_Mb_at_every_0.5_eV_from_528_eV": {"r²SCAN, whole hole": "0.00 0.00 0.00 0.01 0.05 0.11 0.25 0.60 0.88 0.92 0.87 0.79 0.64 0.53 0.57 0.71 0.89 0.96 0.89 0.71 0.52 0.40 0.36 0.38 0.35 0.30 0.27 0.23 0.23 0.24 0.27 0.29 0.30 0.34 0.39 0.37 0.35 0.37 0.38 0.41 0.41", "r²SCAN, half a hole": "0.00 0.00 0.00 0.03 0.10 0.18 0.34 0.54 0.76 0.89 0.96 0.99 0.80 0.64 0.64 0.84 1.09 1.24 1.19 0.95 0.68 0.54 0.53 0.51 0.45 0.39 0.31 0.28 0.29 0.31 0.32 0.31 0.34 0.40 0.40 0.37 0.38 0.40 0.42 0.42 0.41", "LAK, whole hole": "0.00 0.00 0.00 0.02 0.07 0.12 0.28 0.64 0.87 0.88 0.85 0.80 0.67 0.59 0.62 0.74 0.89 0.92 0.81 0.61 0.45 0.36 0.35 0.37 0.35 0.30 0.27 0.23 0.23 0.24 0.26 0.28 0.29 0.33 0.38 0.37 0.35 0.36 0.37 0.40 0.41"}, "peaks_in_eV_(and_Mb)": {"r²SCAN, whole hole": "532.3 (0.93), 536.5 (0.96), 545.1 (0.39)", "r²SCAN, half a hole": "533.3 (1.00), 536.6 (1.25), 544.7 (0.41)", "LAK, whole hole": "532.2 (0.90), 536.3 (0.93), 545.2 (0.38)"}, "edge_eV": {"r²SCAN, whole hole": 530.99, "r²SCAN, half a hole": 530.73, "LAK, whole hole": 530.95}, "mean_energy_eV": {"r²SCAN, whole hole": 537.8, "r²SCAN, half a hole": 537.78, "LAK, whole hole": 537.72}}, "change_from_the_perfect_film_eV": {"edge": {"r²SCAN, whole hole": -0.31, "r²SCAN, half a hole": -0.52, "LAK, whole hole": -0.33}, "mean energy": {"r²SCAN, whole hole": -0.26, "r²SCAN, half a hole": -0.39, "LAK, whole hole": -0.28}}, "run_times": ["r²SCAN ground state, with core levels and field gradients, in VASP, 2 runs (167 to 168 atoms): 447 to 531 s each on 16 vCPUs (AMD EPYC, Intel Xeon).", "r²SCAN single point with a core hole, and its absorption at that density, in VASP, 2 runs (167 to 168 atoms): 1,683 to 2,296 s each on 16 vCPUs (AMD EPYC, Intel Xeon).", "r²SCAN single point with half a core hole, and its absorption at that density, in VASP, 2 runs (167 to 168 atoms): 2,786 to 3,406 s each on 16 vCPUs (AMD EPYC).", "LAK single point with a core hole, and its absorption at that density, in VASP, 2 runs (167 to 168 atoms): 2,675 to 3,206 s each on 16 vCPUs (AMD EPYC, Intel Xeon).", "LAK ground state, with core levels and field gradients, in VASP, 2 runs (167 to 168 atoms): 504 to 638 s each on 16 vCPUs (Intel Xeon)."]}